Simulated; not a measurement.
{"formula": "C17H14N2O4", "space_group": "P-1", "property": "effective masses", "method": {"name": "r²SCAN+rVV10 without spin–orbit coupling or phonons, as the bare bands' conductivity masses, averaged over each edge's carriers at 300 K", "program": "The DFT code and BoltzTraP2 26.3.1"}, "notes": ["A carrier's mass is the harmonic mean over directions.", "The distance to the next band is the least at one k-point, among the states within 0.1 eV of the edge.", "Values are capped at 50 mₑ. A heavier mass is only rough, and the interpolation's noise can make it far too light.", "Coordinates of k are in the reciprocal axes of the conventional cell.", "The remaining notes are on the crystal's structure and ground state.", "In a crystal of molecules, the gap in r²SCAN+rVV10 was typically 35 to 45% narrower than by G₀W₀ in our tests."], "caution": "Some of these results are doubtful; see the notes after them.", "values": {"electron_mass_mₑ": 11, "electron_masses_by_direction_mₑ": {"at 15° from the normal to the ab plane": 4.7, "at 8° from b": 18, "at 23° from the normal to the bc plane": "over 50"}, "electron_density_of_states_mass_mₑ": 11, "effective_density_of_conduction_states_at_300_K_per_cm3": 8.8e+20, "conduction_bottom_at": "near k = (0.27, 0, −0.25)", "distance_to_the_next_conduction_band_eV": 0.0, "hole_mass_mₑ": 5.5, "hole_masses_by_direction_mₑ": {"along [1−10]": 2.0, "at 11° from the normal to the ab plane": 31, "at 13° from [110]": "over 50"}, "hole_density_of_states_mass_mₑ": 7.4, "effective_density_of_valence_states_at_300_K_per_cm3": 5.1e+20, "valence_top_at": "zone-boundary point k = (0, 0.5, 0.5)", "distance_to_the_next_valence_band_eV": 0.06}, "structure": {"cell": {"a": 6.339, "b": 7.086, "c": 15.904, "alpha": 86.34, "beta": 79.4, "gamma": 70.94}, "sites": [["C", "2i", 0.017, 0.438, 0.1637], ["C", "2i", 0.0669, 0.2578, 0.4454], ["C", "2i", 0.0921, 0.97, 0.6415], ["C", "2i", 0.0935, 0.6395, 0.8873], ["C", "2i", 0.0945, 0.4843, 0.7564], ["C", "2i", 0.116, 0.0552, 0.3231], ["C", "2i", 0.1404, 0.8934, 0.1847], ["C", "2i", 0.1964, 0.1702, 0.3696], ["C", "2i", 0.2131, 0.8732, 0.5662], ["C", "2i", 0.2405, 0.9711, 0.2394], ["C", "2i", 0.2539, 0.8211, 0.1052], ["C", "2i", 0.3158, 0.638, 0.8569], ["C", "2i", 0.3162, 0.4827, 0.7255], ["C", "2i", 0.4239, 0.5616, 0.7769], ["C", "2i", 0.43, 0.0989, 0.8723], ["C", "2i", 0.4376, 0.3898, 0.6422], ["C", "2i", 0.4613, 0.9719, 0.2079], ["H", "2i", -0.031, 0.8897, 0.2032], ["H", "2i", 0.0102, 0.4253, 0.7161], ["H", "2i", 0.1295, 0.3435, 0.4831], ["H", "2i", 0.1696, 0.2752, 0.0214], ["H", "2i", 0.161, 0.0676, 0.6692], ["H", "2i", 0.1898, 0.435, 0.1399], ["H", "2i", 0.1843, 0.7608, 0.06], ["H", "2i", 0.2618, 0.0975, 0.9004], ["H", "2i", 0.2828, 0.652, 0.441], ["H", "2i", 0.3559, 0.1974, 0.3475], ["H", "2i", 0.3768, 0.8868, 0.5376], ["H", "2i", 0.4001, 0.6938, 0.8983], ["H", "2i", 0.4032, 0.4418, 0.2465], ["H", "2i", 0.4476, 0.9706, 0.7545], ["O", "2i", -0.0055, 0.7181, 0.9647], ["O", "2i", 0.3685, 0.5749, 0.3842], ["O", "2i", 0.3668, 0.2866, 0.6027], ["O", "2i", 0.43, 0.2426, -0.0012], ["N", "2i", 0.1369, 0.7596, 0.5237], ["N", "2i", 0.4676, 0.8251, 0.0771]], "relaxed_in": "r²SCAN+rVV10", "starting_structure": "a measured one from the Crystallography Open Database"}, "ground_state": {"method": "r²SCAN+rVV10", "program": "dft", "energy_above_hull_meV_per_atom": 243, "magnetic_order": "none"}, "notes_on_the_results": {"notes": ["Electrons, whose edge lies at a point near k = (0.27, 0, −0.25): 4.67 mₑ at 15° from the normal to the ab plane, 18.1 at 8° from b and 180 at 23° from the normal to the bc plane, with a harmonic mean of 10.9. Their density-of-states mass, with all bands and valleys, is 10.7 mₑ. At the edge's own wavevector, the next band lies 0.12 eV higher. Among the states within 0.1 eV of the edge, that vertical distance falls to zero.", "Holes, whose edge lies at the zone-boundary point k = (0, 0.5, 0.5): 1.96 mₑ along [1−10], 31.2 at 11° from the normal to the ab plane and 530 at 13° from [110], with a harmonic mean of 5.51. Their density-of-states mass, with all bands and valleys, is 7.44 mₑ. At the edge's own wavevector, the next band lies 0.11 eV lower. Among the states within 0.1 eV of the edge, that vertical distance falls to about 0.06 eV.", "A check of the slopes at some points suggests that the interpolation makes the electrons about 10% too heavy.", "The remaining notes are on the crystal's structure and ground state.", "Its volume ends 7% smaller than in the measured structure from which it began. The calculation leaves out thermal and zero-point expansion."], "on_the_method": {"known_error": "We have no test on crystals of molecules or on bands as narrow as its electrons' and holes', whose masses depend strongly on the functional, and whose real carriers often hop as small polarons."}}, "run_times": {"this_property": ["r²SCAN+rVV10 single point with band energies, 5 runs (74 atoms, 18 k-points): from 9 s (bands at 1 k-point) to 1.7 min (bands at 320 k-points) on 16 vCPUs, summing to 4.6 min.", "BoltzTraP2, band interpolation and Boltzmann transport (74 atoms, 5 bands, 293 irreducible k-points): 4 s on 4 vCPUs (AMD EPYC).", "Together these used 74 vCPU-minutes."]}}